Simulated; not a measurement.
{"formula": "AgMoCl4", "space_group": "C2/c", "property": "magnetic ground state among collinear orders", "method": {"name": "r²SCAN+U+rVV10 (U = 2.7 eV on Mo)", "program": "dft", "known_error": "On oxides and halides with a U in our tests, it told rightly whether a magnet has a net moment or is an antiferromagnet in 158 of 184, missed measured ordered moments by 0.3 μB on average, and gave an order to 10 of 11 that really have none. Its competing phases and elements may have used any of our builds. Put on one zero, their energies agreed within 0.13 meV per atom in nine of ten, but about one magnetic run in fifty ended in another state."}, "notes": ["The moments are spins alone, and a site's is that within a sphere whose radius is about 0.4 of its atom's shortest bond. That holds only a third to three quarters of a 4d or 5d ion's spin."], "caution": "Some of these results are doubtful; see the notes after them.", "structure": {"cell": {"a": 12.422, "b": 7.933, "c": 6.347, "beta": 111.24}, "sites": [["Ag", "4e", 0, 0.1014, 0.25], ["Mo", "4e", 0, 0.6194, 0.25], ["Cl", "8f", 0.1214, 0.1634, 0.9945], ["Cl", "8f", 0.1211, 0.3968, 0.5122]], "relaxed_in": "r²SCAN+U+rVV10 (U = 2.7 eV on Mo)", "starting_structure": "a calculated one from the Alexandria database"}, "values": {"magnetic_order": "antiferromagnetic", "kind_of_order_is_decided_in_this_method": true, "net_moment_μB_per_formula_unit": 0.0, "site_moments_μB": {"Mo": [2.13, -2.13]}, "list_of_orders": [{"order": "the ground state's order (spins opposed in none of the Mo–Mo pairs at 3.70 Å and half at 6.22 Å)", "energy_meV_per_magnetic_atom": -2.2}, {"order": "spins opposed in none of the Mo–Mo pairs at 3.70 Å and all at 6.22 Å", "energy_meV_per_magnetic_atom": -0.1}, {"order": "parallel spins", "energy_meV_per_magnetic_atom": 0}, {"order": "spins opposed in half of the Mo–Mo pairs at 3.70 Å and half at 6.22 Å", "energy_meV_per_magnetic_atom": 1.1}, {"order": "spins opposed in all of the Mo–Mo pairs at 3.70 Å and none at 6.22 Å", "energy_meV_per_magnetic_atom": 3.0}]}, "ground_state": {"method": "r²SCAN+U+rVV10", "program": "dft", "energy_above_hull_meV_per_atom": 24}, "notes_on_the_results": {"notes": ["By their coarse meshes of k-points, the list's energies can be several meV off.", "Spins are parallel out to 3.70 Å, and opposed in half of the Mo–Mo pairs at 6.22 Å and in none at 6.35 Å. The spins form (110) layers 1.6 to 5.0 Å apart, two up and two down.", "This is the lowest state found from 16 collinear starts. The list's distances and energies, per Mo, are from rougher runs with fewer k-points, on the structure relaxed from parallel spins. With the full k-points, and relaxed only where that promised a gain, this state lies 2.2 meV per Mo below parallel spins. Relaxing this order promised next to no gain, so its structure is the one to which the parallel start relaxed. The list leaves out further states, from +1.3 up.", "A run that starts from free atoms' orbitals, with high parallel spins, ends instead in a metal with moments of 0.9 μB. That lies 42 meV per atom above the lowest state that a search of the orbitals finds, with both on a starting guess that a learned potential had relaxed and DFT hadn't.", "A U works against bonds between atoms of Mo or W, and favours moments in their place. In our tests the U stretched the Mo–Mo pairs of four halides 0.6 to 0.7 Å beyond their measured lengths, which r²SCAN alone missed by 0.2 to 0.3. It stretched two other crystals' by 0.2, and left several as they were. In this crystal, atoms of Mo or W have moments, and their polyhedra share edges or faces. Not all such neighbours really bond. But if these do, their moments, their couplings and the gap may be false, and a form with shorter bonds may be more stable.", "The gap in r²SCAN+U+rVV10 may be too narrow, but a U on Mo or W can also open a gap in a crystal that is really a metal."]}}